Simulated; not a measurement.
{"formula": "CuSbF7", "space_group": "Imma", "property": "orbital make-up of the electronic states", "method": {"name": "r²SCAN+U (U = 3 eV on Cu), with Löwdin's projections of the states", "program": "our DFT code", "known_error": "In our tests on eleven compounds of Cr to Ni, VASP's U, which acts on other orbitals than our DFT code's, gave the d states 1 to 9 points more of the valence edge, in one made the lowest empty state another band's, and moved the d states' centre up by up to 0.4 eV and the anion's p down by up to 0.6 in the five where those were compared, while another choice of orbitals often changes a share by 10 to 60% of itself."}, "notes": ["Our DFT code projects the states on free atoms' orbitals, made orthogonal by Löwdin's method, and our own script averages over energy, so counts and shares are approximate.", "A shell's centre is the mean energy of the middle 80% of its filled states, over all its element's atoms, and its marks are the means around their 10% and 90% points. Its count includes its share of the bonds, so a formally empty shell has one too.", "What a shell has below the lowest energy that is counted, as in the 2s bands of N, O and F, is left out, so its count can be short.", "Energies are from the valence-band top, and states are counted down to −12 eV, or −17 for Sb 5s. A shell may have gaps between its marks, so its centre is a mean and needn't be a level. Weight in a distant band can pull a mark far out, and the centre too.", "The U lowers the filled states of the shell that it acts on and raises the empty ones, so these figures depend on its size.", "The shares of the highest filled and the lowest empty state are means over any states that are degenerate with them. Those within 0.3 eV can differ, since a flatter band nearby can outweigh that state.", "The rest of the states lies in shells that aren't named, such as most elements' outer s, or in no orbital, as between the atoms. Most metals' empty p shells aren't projected on, so their neighbours' counts and shares take in part of that weight.", "These states are calculated without spin–orbit coupling, which would split Sb 5p.", "The remaining notes are on the crystal's structure and ground state.", "In our tests on five chlorides and bromides, the gap in r²SCAN with a U was up to 1.5 eV too narrow. We have tested no fluoride, whose gap may be several eV too narrow.", "r²SCAN+U can choose the wrong magnetic order, or give one to a crystal that really has none."], "caution": "The crystal's structure or ground state is in some doubt; see the notes after the results.", "values": {"filled_shells": {"Cu 3d": {"electrons_per_atom": 9.1, "centre_eV": -2.3, "lower_mark_eV": -4.7, "upper_mark_eV": -0.4}, "Sb 5s": {"electrons_per_atom": 0.6, "centre_eV": -7.89, "lower_mark_eV": -8.0, "upper_mark_eV": -7.0}, "Sb 5p": {"electrons_per_atom": 0.8, "centre_eV": -4.61, "lower_mark_eV": -5.4, "upper_mark_eV": -2.5}, "F 2p": {"electrons_per_atom": 5.6, "centre_eV": -2.53, "lower_mark_eV": -5.0, "upper_mark_eV": -1.1}}, "shares_within_0.3_eV_of_the_valence_band_top_percent": {"Cu 3d": 66, "F 2p": 32, "the rest": 2}, "shares_within_0.3_eV_of_the_conduction_band_bottom_percent": {"Cu 3d": 78, "F 2p": 15, "Sb 5s": 1, "the rest": 6}, "shares_of_the_highest_filled_state_percent": {"Cu 3d": 64, "F 2p": 34, "the rest": 2}, "shares_of_the_lowest_empty_state_percent": {"Cu 3d": 76, "F 2p": 15, "Sb 5s": 3, "the rest": 6}}, "structure": {"cell": {"a": 7.037, "b": 11.252, "c": 7.114}, "sites": [["Cu", "4c", 0.25, 0.25, 0.25], ["Sb", "4a", 0, 0, 0], ["F", "4e", 0, 0.25, 0.3304], ["F", "8h", 0, 0.0378, 0.7452], ["F", "16j", 0.191, 0.1181, 0.0447]], "relaxed_in": "r²SCAN+U (U = 3 eV on Cu)", "starting_structure": "a guess, made by putting other elements into another crystal's structure, and relaxing or resizing it with learned potentials"}, "ground_state": {"method": "r²SCAN+U", "program": "our DFT code", "energy_above_hull_meV_per_atom": 0, "magnetic_order": "antiferromagnetic"}, "notes_on_the_results": {"notes": ["The remaining notes are on the crystal's structure and ground state.", "The electrons with a U may settle in several states, and this is the lowest that a search found in this cell."]}, "run_times": {"this_property": ["Our DFT code, r²SCAN+U single point with density of states (18 atoms, 5×5×5 k-mesh, 10×10×10 k-mesh for the density of states, spin-polarised): 99 s on 16 vCPUs (AMD EPYC)."]}}